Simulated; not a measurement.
{"formula": "YAg7F12", "space_group": "P-1", "property": "Bader charges", "method": {"name": "r²SCAN, with Bader's analysis of the density", "program": "our DFT code", "known_error": "In our tests on over 100 crystals, our DFT code's and VASP's mean charges of an element differed by 0.01 e in the median, and by about 0.3 e at most, in perchlorates, where our DFT code's match a calculation with all the electrons."}, "notes": ["Sites are numbered by element in the order of the structure's list, and are given only where an element's atoms differ by 0.05 e or more.", "A Bader charge is not an oxidation state: in a salt it's usually smaller, and in an alloy it also counts how the atoms share the space.", "Our own script averages the atoms' charges, and gives any maximum of the density on a bond between two like atoms of a non-metal or metalloid to those atoms.", "The remaining notes are on the crystal's structure and ground state.", "r²SCAN can choose the wrong magnetic order, or give one to a crystal that really has none."], "caution": "The crystal's structure or ground state is in some doubt; see the notes after the results.", "structure": {"cell": {"a": 6.472, "b": 7.054, "c": 7.492, "alpha": 89.81, "beta": 79.69, "gamma": 66.58}, "sites": [["Ag", "1a", 0, 0, 0], ["Ag", "2i", 0.0371, 0.4961, 0.1983], ["Ag", "2i", 0.4483, 0.418, 0.7967], ["Ag", "2i", 0.4647, 0.9191, 0.7754], ["Y", "1b", 0, 0, 0.5], ["F", "2i", 0.0082, 0.7973, 0.7176], ["F", "2i", 0.1002, 0.1687, 0.6839], ["F", "2i", 0.2606, 0.6696, 0.9962], ["F", "2i", 0.3252, 0.2252, 0.9629], ["F", "2i", 0.3696, 0.8492, 0.3889], ["F", "2i", 0.3845, 0.4098, 0.3396]], "relaxed_in": "r²SCAN", "starting_structure": "a calculated one from the Alexandria database"}, "values": {"mean_charges_e": {"Ag": 0.91, "Y": 2.39, "F": -0.73}, "charges_of_unlike_sites_e": {"Ag1": 0.82, "Ag2": 0.78, "Ag3": 1.17, "Ag4": 0.81, "F1": -0.78, "F2": -0.78, "F3": -0.69, "F4": -0.69, "F5": -0.74, "F6": -0.67}, "mean_basin_volumes_Å3": {"Ag": 18.2, "Y": 12.4, "F": 14.0}}, "ground_state": {"method": "r²SCAN", "program": "our DFT code", "energy_above_hull_meV_per_atom": 72, "magnetic_order": "antiferromagnetic", "kind_of_order_is_decided_in_this_method": false}, "notes_on_the_results": {"notes": ["The remaining notes are on the crystal's structure and ground state.", "The crystal's relaxation began in space group R-3 with 20 atoms in the primitive cell, and didn't keep that symmetry.", "Against the structure on which the magnetic orders were first compared, the lowest one's relaxation strains the crystal by up to 31.7% and shifts atoms by up to 2.04 Å.", "Without a U, the gap in r²SCAN of a compound with moments on an open d shell can be several times too narrow."]}, "run_times": {"this_property": ["Our DFT code, r²SCAN single point with Bader charges (40 atoms, 160 k-points, spin-polarised): 5.6 min on 16 vCPUs (AMD EPYC)."]}}